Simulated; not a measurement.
{"formula": "Co2Fe3Nb(PO4)6", "space_group": "R3", "property": "band gap and magnetic moments under pressure", "method": {"name": "r²SCAN+U (U = 2.3 eV on Co and 2.5 eV on Fe), from cells of slightly less and more volume with the shape and atoms relaxed, at 0 K", "program": "dft", "known_error": "In our tests of r²SCAN on nine mostly stiff crystals without moments, the gap's dE/d ln V was on average 1.0 eV from the measured one and its dE/dP 7 meV per GPa, though a soft crystal's error per GPa can be many times that, and those tests say nothing of a magnet's slopes."}, "notes": ["The remaining notes are on the crystal's structure and ground state.", "In our tests on oxides, the gap in r²SCAN with a U missed measured ones by 0.5 eV on average, and was about as often too wide as too narrow.", "r²SCAN+U can choose the wrong magnetic order, or give one to a crystal that really has none."], "caution": "Some of these results are doubtful; see the notes after them.", "values": {"gap_slope_with_pressure_meV_per_GPa": null, "gap_slope_with_log_volume_eV": null, "least_direct_gap_slope_with_log_volume_eV": null, "log_moment_slope_with_log_volume": 0.04, "hydrostatic_bulk_modulus_GPa": 138}, "structure": {"cell": {"a": 8.597, "c": 20.653}, "sites": [["Co", "3a", 0, 0, -0.0009], ["Co", "3a", 0, 0, 0.4961], ["Fe", "3a", 0, 0, 0.1412], ["Fe", "3a", 0, 0, 0.3515], ["Fe", "3a", 0, 0, 0.639], ["Nb", "3a", 0, 0, 0.8518], ["P", "9b", 0.0043, 0.7095, 0.2457], ["P", "9b", 0.0341, 0.3669, 0.4093], ["O", "9b", 0.001, 0.803, 0.3072], ["O", "9b", 0.0109, 0.1944, 0.8035], ["O", "9b", 0.0104, 0.8307, 0.9185], ["O", "9b", 0.0207, 0.185, 0.4216], ["O", "9b", 0.1395, 0.4658, 0.3503], ["O", "9b", 0.144, 0.6794, 0.8517], ["O", "9b", 0.1667, 0.4861, 0.7378], ["O", "9b", 0.1693, 0.6864, 0.2374]], "relaxed_in": "r²SCAN+U (U = 2.3 eV on Co and 2.5 eV on Fe)", "starting_structure": "a calculated one from the Alexandria database"}, "ground_state": {"method": "r²SCAN+U", "program": "dft", "energy_above_hull_meV_per_atom": 27, "band_gap_eV": 2.8, "magnetic_order": "ferrimagnetic", "kind_of_order_is_decided_in_this_method": false}, "notes_on_the_results": {"notes": ["With 2% less and more volume (steps of 0.02 in ln V), and the shape and atoms relaxed, in the same magnetic order, the pressure changes by +2.88 and −2.63 GPa, which is a bulk modulus of 138 GPa. Each 1% of volume changes a by 0.28% and c by 0.45%.", "The r²SCAN+U gap changes by −46 meV when squeezed and by +29 meV when stretched. Those make no single slope. The squeezed side alone gives a dE/d ln V of 2.30 eV and the stretched side 1.46, and neither counts as a result.", "The least direct gap changes by +60 meV when squeezed and by −73 meV when stretched. Those make no single slope. The squeezed side alone gives a dE/d ln V of −3.01 eV and the stretched side −3.66, and neither counts as a result.", "The integral of the spin density's size, which is 0.57 μB per atom, changes by −0.07% when squeezed and by +0.07% when stretched, so d ln m/d ln V is 0.04. The net moment doesn't change.", "The remaining notes are on the crystal's structure and ground state.", "The magnetic order is undecided, since the lowest states are too close to rank with confidence."]}, "run_times": {"this_property": ["r²SCAN+U relaxation in a fixed cell, 9 runs (36 atoms, 108 k-points, spin-polarised): from 7.4 min to 33 min (both of those: 6 steps) on 16 vCPUs, summing to 3.2 h.", "r²SCAN+U single point with band energies, 3 runs (36 atoms, 108 k-points, spin-polarised): from 3.1 min (bands at 50 k-points) to 7.8 min (bands at 51 k-points) on 16 vCPUs (Intel Xeon), summing to 15 min.", "Together these used 55 vCPU-hours."]}}